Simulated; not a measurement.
{"formula": "MgCoBO4", "space_group": "Pnma", "property": "point defect", "of": {"defect": "Li on Mg's site"}, "method": {"name": "r²SCAN supercell at one k-point, searched from several starting structures in PBEsol, relaxed in VASP, given its energies by single points in our DFT code, corrected for its size, and set against HSE06's band edges", "program": "VASP 6.6.1 for the supercells' structures, with our DFT code for their energies, our DFT code for the band edges and the permittivity, and pydefect 0.10.1 for the correction", "known_error": "Twenty-four acceptors' levels were 0.26 eV from measured ones on average, and mostly too deep; formation energies were 0.5 eV off for Schottky and Frenkel pairs, nearly all in halides, and a like calculation of neutral oxygen vacancies was 0.8 eV off. All those tests but the oxygen vacancies' had VASP's energies for the supercells, and not our DFT code's. The cells weren't relaxed again in our DFT code, which would usually change the energies only slightly."}, "notes": ["Charges from +1 to −1 were calculated, in a supercell of 112 atoms whose images lie 10.3 Å apart. There, at one mean-value k-point, away from Γ, VASP relaxed eight defect structures with PBEsol, and then, with r²SCAN, the best at each charge that the defect held. A relaxation stops, often at its first step in the second functional, once it is predicted to gain under 4 meV more in the first or 8 meV in the second, and that gain is counted. One that runs out of steps may have up to 50 meV left. The size correction (after Kumagai and Oba) uses a static permittivity of 6.6 to 9.0 by axis.", "The remaining notes are on the crystal's structure and ground state.", "The gap in r²SCAN is typically 20 to 30% too narrow, by our tests."], "caution": "Some of these results are doubtful; see the notes after them.", "values": {"host_band_gap_eV": 4.4, "stable_charges": [0, -1], "transition_levels": [{"charges": "0/-1", "above_valence_band_eV": 1.97, "below_conduction_band_eV": 2.43}], "formation_energy_with_fermi_level_at_valence_band_top_eV": {"0": 1.19, "-1": 3.16}, "formation_energy_with_fermi_level_in_mid_gap_eV": 0.96, "growth_for_these_energies": {"favours_the_defect": "most", "chemical_potentials_from_elements_at_0_K_eV": {"Li": -3.09, "Mg": -5.18}, "in_equilibrium_with": ["O₂ gas at 1000 K and 1 bar", "solid Co₃O₄ from the Materials Project", "solid LiBO₂ from the Materials Project"]}, "unpaired_electrons": {"0": 1, "-1": 0}}, "structure": {"cell": {"a": 9.837, "b": 5.682, "c": 4.319}, "sites": [["Mg", "4c", 0.2264, 0.25, 0.4898], ["Co", "4a", 0, 0, 0], ["B", "4c", 0.414, 0.25, 0.9151], ["O", "4c", 0.0532, 0.25, 0.7426], ["O", "4c", 0.4173, 0.25, 0.2526], ["O", "8d", 0.1501, 0.5398, 0.2782]], "relaxed_in": "r²SCAN", "starting_structure": "a guess, made by putting other elements into another crystal's structure, and relaxing or resizing it with learned potentials"}, "ground_state": {"method": "r²SCAN", "program": "our DFT code", "energy_above_hull_meV_per_atom": 0, "magnetic_order": "none"}, "notes_on_the_results": {"notes": ["Aligned by the mean electrostatic potential, HSE06's valence-band top lies 1.58 eV below r²SCAN's, and its conduction-band bottom 0.76 eV above r²SCAN's, whose gap is 2.07 eV with the supercell's settings. Unless it is said below, a deep level stays put while those edges move, so its depth changes by that edge's shift.", "The formation energies and levels are from single points in our DFT code with r²SCAN, at the same k-point, on the structures that VASP relaxed: the perfect cell's and the defect's at charges of 0 and −1, and also as the trapped hole distorts it. The elements' energies are our DFT code's too, as the chemical potentials are. The structures, the spins, the orbitals that decide which states count and the relaxation that follows a capture are VASP's. So are r²SCAN's own gap and band edges above.", "At a charge of −1, it has 6 O at 2.00 to 2.20 Å, where Mg had 6 O at 2.02 to 2.14 Å. At a charge of 0, with one unpaired electron and 65% of the atoms' spin on four Co and two O, it has 6 O at 1.99 to 2.22 Å, where Mg had 6 O at 2.02 to 2.14 Å.", "The following capture's numbers are only for information, and aren't settled, since its level may in truth be shallow. At a charge of 0 the defect can capture an electron from the conduction-band bottom, which frees 2.43 eV. The atoms then move, by 0.4 amu^½ Å in mass-weighted distance, and give 0.24 eV to phonons, so the emission peaks at 2.19 eV. Of that relaxation, 0.17 eV is the correction for the cell's size, mostly for the ions' polarisation beyond it. The motion and its forces are only those within the cell. They relax too little within the cell for the phonons' energy to be told from noise, but by a classical estimate the band is 0.26 eV wide at half its height at 300 K. As it came, that energy is 90 meV, for a Huang–Rhys factor of 2.7, which is only for information. The two states' parabolas cross 5.0 eV up, which is the classical barrier to capture without light. Any error in HSE06's gap passes into these energies.", "O₂ is taken as no richer than at 1000 K and 1 bar, and all else is at 0 K. With the Fermi level less than 1.24 eV below the conduction-band bottom its energy is below zero, so it would form until it had pushed the Fermi level back.", "The depth of the level (0/−1) is nearly all the valence-band top's move to HSE06's and the size correction, so it may in truth be shallow. Only the nearest neighbours are listed, so longer bonds may be left out. The host's Co may turn high-spin beside a defect, which wasn't sought, so lower states may have been missed. HSE06 may make the gap of a non-magnetic compound of Co far too wide, as it does pyrite's by over 1 eV, so levels may lie nearer one edge or both than is given. The edges' error also passes into the formation energies of charged states, and of those with a shallow or localised carrier."]}, "run_times": {"this_property": ["Our DFT code, r²SCAN single point (28 atoms, 40 k-points): 10 s on 4 vCPUs (Intel Xeon).", "Our DFT code, HSE06 single point with band energies (28 atoms, 48 k-points, bands at 2 k-points): 2.0 min on 16 vCPUs (Intel Xeon).", "Our DFT code, r²SCAN single point with band energies (28 atoms, 105 k-points, bands at 4 k-points): 15 s on 4 vCPUs (Intel Xeon).", "Our DFT code, r²SCAN DFPT Γ-point phonons, permittivity and Born charges with their ground state (28 atoms, 60 k-points, further k-points of its own for the field's response): 1.7 min on 16 vCPUs (Intel Xeon).", "pydefect, finite-size charge corrections, 18 runs: 1 to 4 s each on 4 vCPUs (AMD EPYC), summing to 47 s.", "Our DFT code, r²SCAN single point, 4 runs (112 atoms, 1 k-point): from 30 s (charged cell) to 5.3 min (spin-polarised) on 4 vCPUs (Intel Xeon), summing to 7.5 min.", "Our DFT code, r²SCAN single point with band energies (28 atoms, 105 k-points, bands at 14 k-points): 34 s on 4 vCPUs (Intel Xeon).", "Its runs, timed or not, include those on the perfect crystal, and any on an element, but not those behind its hull of competing phases."]}}